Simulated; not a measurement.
{"formula": "BaCa2Mg9", "space_group": "R-3m", "property": "Bader charges", "method": {"name": "r²SCAN, with Bader's analysis of the density", "program": "our DFT code", "known_error": "In our tests on over 100 crystals, our DFT code's and VASP's mean charges of an element differed by 0.01 e in the median, and by about 0.3 e at most, in perchlorates, where our DFT code's match a calculation with all the electrons."}, "notes": ["Sites are numbered by element in the order of the structure's list, and are given only where an element's atoms differ by 0.05 e or more.", "A Bader charge is not an oxidation state: in a salt it's usually smaller, and in an alloy it also counts how the atoms share the space.", "Our own script averages the atoms' charges, and gives any maximum of the density on a bond between two like atoms of a non-metal or metalloid to those atoms.", "Electrons between the atoms, as in an electride, count as an atom's unless the density has a maximum there."], "values": {"mean_charges_e": {"Ba": 1.04, "Ca": 1.27, "Mg": -0.4}, "charges_of_unlike_sites_e": {"Mg1": -1.08, "Mg2": -0.67, "Mg3": -0.19}, "mean_basin_volumes_Å3": {"Ba": 32.4, "Ca": 18.5, "Mg": 30.6}}, "structure": {"cell": {"a": 6.287, "c": 30.186}, "sites": [["Ba", "3a", 0, 0, 0], ["Ca", "6c", 0, 0, 0.1446], ["Mg", "3b", 0, 0, 0.5], ["Mg", "6c", 0, 0, 0.3338], ["Mg", "18h", 0.165, 0.835, 0.2488]], "relaxed_in": "r²SCAN", "starting_structure": "a calculated one from the Alexandria database"}, "ground_state": {"method": "r²SCAN", "program": "our DFT code", "energy_above_hull_meV_per_atom": 6, "magnetic_order": "none"}, "run_times": {"this_property": ["Our DFT code, r²SCAN single point with Bader charges (12 atoms, 256 k-points): 29 s on 4 vCPUs (AMD EPYC)."]}}